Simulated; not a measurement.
{"formula": "Ti2CrCoIr2Ga2", "space_group": "P-4m2", "property": "orbital make-up of the electronic states", "method": {"name": "r²SCAN, with Löwdin's projections of the states", "program": "our DFT code", "known_error": "In our tests on 61 crystals, our DFT code and VASP agreed within 0.05 eV on a centre and 1 point on a share nine times in ten, but another choice of orbitals often changes a share by 10 to 60% of itself, and typically moves a centre by 0.1 eV, or by 0.3 for an early metal's d and 0.7 for a metal's p."}, "notes": ["Our DFT code projects the states on free atoms' orbitals, made orthogonal by Löwdin's method, and our own script averages over energy, so counts and shares are approximate.", "A shell's centre is the mean energy of the middle 80% of its filled states, over all its element's atoms, and its marks are the means around their 10% and 90% points. Its count includes its share of the bonds, so a formally empty shell has one too.", "Energies are from the Fermi level, and states are counted down to −12 eV, or −17 for Ti 3d, Cr 3d, Ga 4s and Ga 4p. A shell may have gaps between its marks, so its centre is a mean and needn't be a level. Weight in a distant band can pull a mark far out, and the centre too.", "Densities of states are of both spins, and are converged to about 5%, except beside narrow peaks and in dips. Those at the Fermi level are averaged over about 0.1 eV, so beside a steep edge they take in its tail.", "The rest of the states lies in shells that aren't named, such as most elements' outer s, or in no orbital, as between the atoms. Most metals' empty p shells aren't projected on, so their neighbours' counts and shares take in part of that weight.", "These states are calculated without spin–orbit coupling, which would split Ir 5d.", "The remaining notes are on the crystal's structure and ground state.", "r²SCAN can give a metal moments that are too large, or that the real one lacks, and can choose the wrong order."], "values": {"filled_shells": {"Ti 3d": {"electrons_per_atom": 2.9, "centre_eV": -2.65, "lower_mark_eV": -5.5, "upper_mark_eV": -0.7}, "Cr 3d": {"electrons_per_atom": 5.1, "centre_eV": -2.51, "lower_mark_eV": -4.8, "upper_mark_eV": -1.1}, "Co 3d": {"electrons_per_atom": 7.8, "centre_eV": -2.22, "lower_mark_eV": -4.1, "upper_mark_eV": -1.0}, "Ir 5d": {"electrons_per_atom": 8.0, "centre_eV": -3.61, "lower_mark_eV": -5.3, "upper_mark_eV": -1.8}, "Ga 4s": {"electrons_per_atom": 1.2, "centre_eV": -7.93, "lower_mark_eV": -9.6, "upper_mark_eV": -3.0}, "Ga 4p": {"electrons_per_atom": 2.6, "centre_eV": -3.99, "lower_mark_eV": -6.4, "upper_mark_eV": -1.2}}, "states_at_the_fermi_level_per_eV_per_atom": 0.15, "mean_states_per_eV_per_atom_in_ranges_from_the_fermi_level": {"−1.5 to 0 eV": 0.63, "−0.3 to 0 eV": 0.18, "0 to 0.3 eV": 0.2, "0 to 1.5 eV": 0.63}, "shares_at_the_fermi_level_percent": {"Ti 3d": 35, "Cr 3d": 26, "Ir 5d": 13, "Ga 4p": 10, "Co 3d": 9, "Ga 4s": 1, "the rest": 7}, "states_at_the_fermi_level_per_eV_per_atom_of_its_element": {"Ti 3d": 0.2, "Cr 3d": 0.3, "Co 3d": 0.1, "Ir 5d": 0.074, "Ga 4s": 0.006, "Ga 4p": 0.057}}, "structure": {"cell": {"a": 4.265, "c": 6.093}, "sites": [["Ti", "2g", 0, 0.5, 0.258], ["Cr", "1a", 0, 0, 0], ["Co", "1c", 0.5, 0.5, 0.5], ["Ir", "1b", 0.5, 0.5, 0], ["Ir", "1d", 0, 0, 0.5], ["Ga", "2g", 0, 0.5, 0.7418]], "relaxed_in": "r²SCAN", "starting_structure": "a calculated one from the Open Quantum Materials Database"}, "ground_state": {"method": "r²SCAN", "program": "our DFT code", "energy_above_hull_meV_per_atom": 0, "magnetic_order": "ferrimagnetic"}, "notes_on_the_results": {"notes": ["Within 1.5 eV of the Fermi level the density of states, per eV and atom and averaged over about 0.1 eV, is highest (1.36) at −1.40 eV. Within 1.5 eV of the Fermi level it is lowest (0.14) at +0.05 eV."]}, "run_times": {"this_property": ["Our DFT code, r²SCAN single point with density of states (8 atoms, 384 k-points, 2,816-point k-mesh for the density of states, spin-polarised): 63 s on 16 vCPUs (AMD EPYC)."]}}